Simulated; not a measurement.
{"property": "core-level binding energies and their shifts (XPS)", "surface": "bare Mo(110)", "species": "NiCp2 (bis(cyclopentadienyl)nickel), adsorbed whole. Its Ni is bonded to 4 Mo of the surface; 6 of its C are each bonded to 1 Mo of the surface; 1 of its C is bonded to 2 Mo of the surface; 2 of its C are each bonded to 3 Mo of the surface. Within the adsorbate 7 Ni–C bonds opened.", "structure_from": "r²SCAN+rVV10 in our DFT code relaxed it, after a search with a learned potential. It's the lowest structure found in which the adsorbate stays whole, but the search also met a lower product of a reaction. In that functional it lies at -5.18 eV from the clean slab and the free adsorbate.", "series": ["Core levels after adsorption of the compounds MCp2 on bare Mo(110), changing the central atom M", "Core levels after adsorption of NiCp2 on the close-packed faces of bare metals, changing the metal", "Core levels after adsorption of NiCp2 on the metals, nitrides and oxides that meet in selective deposition, changing the surface"], "slab": "The slab was cut from the bulk crystal, with 4 atomic layers. The lowest 2 are held at the bulk's places. Here its cell has 64 Mo, Ni, 10 C and 10 H in all, on 1.12 nm², which makes 0.89 of the added species per nm².", "definition": "A binding energy is the energy that takes one electron out of that atom's core shell, with the other electrons relaxed and the nuclei held, as in the main line of an X-ray photoelectron spectrum (XPS). It counts from the Fermi level. For a shift from a gas, the clean face's work function is added. A shift is this line less the other, so that a positive one is a higher binding energy. Its initial-state part is the change in the depth of the shell's Kohn–Sham level without a hole, and its final-state part is the rest, which is negative where the hole is better screened. Satellites, multiplets and vibrations are left out.", "method": "Plane-wave PAW DFT in VASP 6.6.1, in r²SCAN, RPBE and PBEsol, all on that one structure, with a cutoff of 450 eV, real-space projectors, Gaussian smearing of 0.15 eV, a Γ-centred 3×3 mesh, and the Coulomb kernel cut off across the vacuum. The PAW files are Mo_sv, Ni, C and H. Each energy is the difference of two self-consistent total energies, with and without the hole (ΔSCF). The hole is spherical and has no spin, and the rest of the core is frozen. The runs have no spin. The electron goes to the Fermi level. Our own classical correction, for a charge and its mirror image with the calculated dipole, takes out the repulsion of the hole's periodic images. Charges are Bader's, from critic2, and count the hole's own. They're only a rough guide to a shift, since a hole makes its atom's basin swell, and the border between two atoms of one element moves easily. So a species' gain of Bader electrons overstates what the hole draws from the slab, most of all where its atom is bonded to the surface. A bond here is a distance within about 0.4 Å of the sum of two covalent radii.", "scale": "The calculation gives only differences, so each functional is made to match one measured line of each element, which no shift depends on: Ni 2p3/2 at 852.8 eV from the Fermi level in NiAl (as given by Hsu et al., 1988); C 1s at 290.84 eV in CH4 gas (as given by Wang and Chong, 2025); Mo 3d5/2 at 227.9 eV from the Fermi level in molybdenum (as given by the X-Ray Data Booklet).", "known_errors": "Our lab check was on faces of metals, clean and with atoms or small molecules. r²SCAN missed 19 measured shifts of the substrate's own top atoms by 0.07 eV on average, or 20% of their mean size (RPBE by 0.06 eV and PBEsol by 0.06 eV), and by 0.1 at most, and had the right sign in 15 of the 15 of 0.2 eV or more. It missed 34 binding energies by 0.20 eV on average, or 0.05% (RPBE by 0.26 eV and PBEsol by 0.27 eV), and by 0.7 at most. In a change of those from one species or surface to another it missed by 0.29 eV, or 23% of the changes' mean size. That met our own marks. It had no case like this one, with such a species on this sort of substrate, so these values' errors may be larger. A transition metal's own line in a compound is less sure: r²SCAN missed 6 measured shifts of Ti, Cr, Fe and Co between gases by 0.45 eV on average, or 18% (HSE06 by 0.30 eV). The scale of Ni is set in a metallic crystal, and carries over to other materials less well. On such scales r²SCAN's binding energies of gases were off from measurements by -0.1 to +0.1 eV for Sn, -1.2 to -0.3 eV for Ti, -1.1 to -0.3 eV for Cr, +0.3 to +0.4 eV for Fe and +0.2 to +0.9 eV for Co (at most 0.3%), and no other element was tested. A distance between such a line and another element's has that error too, and shifts between like compounds should be surer. On the molecules by which we chose the PAW files, r²SCAN's shifts differed on average from those of all-electron PySCF, whose whole core relaxes, by 0.08 eV for Ni (8%; 3 molecules; 0.23 eV in the final-state part alone), 0.05 eV for C (1%; 10 molecules; 0.03 eV in the final-state part alone) and 0.17 eV for Mo (3%; 4 molecules; 0.04 eV in the final-state part alone). In tests on Al, Cu or Ru, a line moved by 0.02 eV on average and 0.07 at most with the holes twice as far apart, at the same coverage (6 holes, in PBEsol); by 0.01 eV on average and 0.02 at most with a finer k-mesh (6 holes, in PBEsol); by 0.04 eV on average and 0.14 at most with a cutoff of 600 eV and exact projectors (6 holes, in r²SCAN). At the top of a tall species the holes' distance moved one by 0.11 eV. No thicker slab of a metal was tested. No shift of a surface species from a free molecule was checked against measurements, and such a one also has the error of the face's vacuum level. The lines are for this coverage, and include the field of the species in the other cells. In three PBEsol tests outside metals, a quarter of the coverage moved a line by 0.14 to 0.37 eV, or 14 to 27% of the species' change to the vacuum level. A line also depends on its structure: bonds 0.02 Å shorter moved one molecule's Hf 4f by 0.22 eV.", "doubts_on_the_structure": ["It counts as whole, but has 7 Ni–C bonds stretched by over 18%, and so has gone part of the way to a reaction."], "substrate": {"about": "Its own lines are of a hole in a supercell of 64 atoms of the bulk crystal, at the slab's calculated lattice. The scales' crystals have lattices of their own, so even a pure metal's line can differ a little from the one that sets its scale.", "binding_energy_eV": {"Mo 3d5/2": {"r²SCAN": 227.9, "RPBE": 227.9, "PBEsol": 227.9}}, "clean_face's_work_function_eV": {"r²SCAN": 4.63, "RPBE": 4.45, "PBEsol": 4.74}, "work_function_with_the_species_in_r²SCAN_eV": 3.51}, "lines": [{"line": "Ni 2p3/2", "atom": "Ni1", "which_is": "Ni in NiCp2, bonded to 3 C, and to 4 Mo of the surface", "atoms_like_it_with_itself": 1, "bond_lengths_ang": {"C": [1.97, 2.03, 2.11], "surface Mo": [2.38, 2.45, 2.81, 2.84]}, "height_over_the_clean_face's_outermost_heavy_atom_ang": 1.8, "binding_energy_eV": {"r²SCAN": 852.76, "RPBE": 852.76, "PBEsol": 852.76}, "shifts": [{"from": "free Ni(CO)4's Ni bonded to 4 C", "eV": {"r²SCAN": -4.42, "RPBE": -4.44, "PBEsol": -4.27}, "initial-state_part_in_r²SCAN_eV": -1.68, "final-state_part_in_r²SCAN_eV": -2.74}], "in_r²SCAN": {"bader_charge_without_and_with_the_hole_e": [-0.02, 0.16], "species'_gain_of_bader_electrons_with_the_hole": 0.83, "correction_for_the_hole's_images_already_included_eV": 0.0}}, {"line": "C 1s", "atom": "C2", "which_is": "C in NiCp2, bonded to H and 2 C, and to 3 Mo of the surface", "atoms_like_it_with_itself": 2, "bond_lengths_ang": {"H": [1.1], "C": [1.47, 1.51], "surface Mo": [2.49, 2.53, 2.56]}, "height_over_the_clean_face's_outermost_heavy_atom_ang": 1.9, "binding_energy_eV": {"r²SCAN": 284.44, "RPBE": 284.48, "PBEsol": 284.61}, "shifts": [{"from": "free CH4's C bonded to 4 H", "eV": {"r²SCAN": -1.76, "RPBE": -1.91, "PBEsol": -1.49}, "initial-state_part_in_r²SCAN_eV": 2.6, "final-state_part_in_r²SCAN_eV": -4.36}], "in_r²SCAN": {"bader_charge_without_and_with_the_hole_e": [-0.35, -1.19], "species'_gain_of_bader_electrons_with_the_hole": 0.83, "correction_for_the_hole's_images_already_included_eV": 0.0}}, {"line": "C 1s", "atom": "C3", "which_is": "C in NiCp2, bonded to H and 2 C, and to 2 Mo of the surface", "atoms_like_it_with_itself": 1, "bond_lengths_ang": {"H": [1.1], "C": [1.49, 1.52], "surface Mo": [2.21, 2.61]}, "height_over_the_clean_face's_outermost_heavy_atom_ang": 2.0, "binding_energy_eV": {"r²SCAN": 284.09, "RPBE": 284.14, "PBEsol": 284.26}, "shifts": [{"from": "free CH4's C bonded to 4 H", "eV": {"r²SCAN": -2.12, "RPBE": -2.25, "PBEsol": -1.84}, "initial-state_part_in_r²SCAN_eV": 2.21, "final-state_part_in_r²SCAN_eV": -4.33}], "in_r²SCAN": {"bader_charge_without_and_with_the_hole_e": [-0.3, -1.17], "species'_gain_of_bader_electrons_with_the_hole": 0.84, "correction_for_the_hole's_images_already_included_eV": 0.0}}, {"line": "C 1s", "atom": "C4", "which_is": "C in NiCp2, bonded to H and 2 C, and to Mo of the surface", "atoms_like_it_with_itself": 3, "bond_lengths_ang": {"H": [1.08], "C": [1.44, 1.47], "surface Mo": [2.17]}, "height_over_the_clean_face's_outermost_heavy_atom_ang": 2.2, "binding_energy_eV": {"r²SCAN": 283.92, "RPBE": 283.94, "PBEsol": 284.04}, "shifts": [{"from": "free CH4's C bonded to 4 H", "eV": {"r²SCAN": -2.29, "RPBE": -2.45, "PBEsol": -2.06}, "initial-state_part_in_r²SCAN_eV": 1.93, "final-state_part_in_r²SCAN_eV": -4.22}], "in_r²SCAN": {"bader_charge_without_and_with_the_hole_e": [-0.22, -1.26], "species'_gain_of_bader_electrons_with_the_hole": 0.86, "range_of_the_like_atoms'_initial-state_shifts_from_this_one_eV": [-0.01, 0.14], "correction_for_the_hole's_images_already_included_eV": 0.0}}, {"line": "C 1s", "atom": "C5", "which_is": "C in NiCp2, bonded to H and 2 C, and to Mo of the surface", "atoms_like_it_with_itself": 1, "bond_lengths_ang": {"H": [1.08], "C": [1.44, 1.45], "surface Mo": [2.61]}, "height_over_the_clean_face's_outermost_heavy_atom_ang": 2.2, "binding_energy_eV": {"r²SCAN": 284.45, "RPBE": 284.45, "PBEsol": 284.56}, "shifts": [{"from": "free CH4's C bonded to 4 H", "eV": {"r²SCAN": -1.75, "RPBE": -1.94, "PBEsol": -1.54}, "initial-state_part_in_r²SCAN_eV": 2.5, "final-state_part_in_r²SCAN_eV": -4.25}], "in_r²SCAN": {"bader_charge_without_and_with_the_hole_e": [-0.21, -1.24], "species'_gain_of_bader_electrons_with_the_hole": 0.84, "correction_for_the_hole's_images_already_included_eV": 0.0}}, {"line": "C 1s", "atom": "C6", "which_is": "C in NiCp2, bonded to H, 2 C and Ni, and to Mo of the surface", "atoms_like_it_with_itself": 2, "bond_lengths_ang": {"H": [1.1], "C": [1.49, 1.51], "Ni": [2.11], "surface Mo": [2.27]}, "height_over_the_clean_face's_outermost_heavy_atom_ang": 2.2, "binding_energy_eV": {"r²SCAN": 284.11, "RPBE": 284.17, "PBEsol": 284.29}, "shifts": [{"from": "free CH4's C bonded to 4 H", "eV": {"r²SCAN": -2.1, "RPBE": -2.23, "PBEsol": -1.81}, "initial-state_part_in_r²SCAN_eV": 2.14, "final-state_part_in_r²SCAN_eV": -4.24}], "in_r²SCAN": {"bader_charge_without_and_with_the_hole_e": [-0.28, -1.15], "species'_gain_of_bader_electrons_with_the_hole": 0.89, "range_of_the_like_atoms'_initial-state_shifts_from_this_one_eV": [0.0, 0.19], "correction_for_the_hole's_images_already_included_eV": 0.0}}, {"line": "C 1s", "atom": "C7", "which_is": "C in NiCp2, bonded to H, 2 C and Ni", "atoms_like_it_with_itself": 1, "bond_lengths_ang": {"H": [1.09], "C": [1.44, 1.45], "Ni": [1.97]}, "height_over_the_clean_face's_outermost_heavy_atom_ang": 3.2, "binding_energy_eV": {"r²SCAN": 284.1, "RPBE": 284.13, "PBEsol": 284.24}, "shifts": [{"from": "free CH4's C bonded to 4 H", "eV": {"r²SCAN": -2.11, "RPBE": -2.27, "PBEsol": -1.86}, "initial-state_part_in_r²SCAN_eV": 2.17, "final-state_part_in_r²SCAN_eV": -4.28}], "in_r²SCAN": {"bader_charge_without_and_with_the_hole_e": [-0.11, -1.21], "species'_gain_of_bader_electrons_with_the_hole": 0.93, "correction_for_the_hole's_images_already_included_eV": -0.01}}, {"line": "Mo 3d5/2", "atom": "Mo8", "which_is": "surface Mo bonded to 10 Mo, and to 2 C and Ni of the species", "atoms_like_it_with_itself": 3, "bond_lengths_ang": {"Mo": "2.68 to 3.21", "species C": [2.37, 2.38], "species Ni": [2.84]}, "height_over_the_clean_face's_outermost_heavy_atom_ang": 0.2, "binding_energy_eV": {"r²SCAN": 227.84, "RPBE": 227.82, "PBEsol": 227.83}, "shifts": [{"from": "the substrate's own line", "eV": {"r²SCAN": -0.06, "RPBE": -0.07, "PBEsol": -0.07}, "initial-state_part_in_r²SCAN_eV": 0.08, "final-state_part_in_r²SCAN_eV": -0.14}], "in_r²SCAN": {"bader_charge_without_and_with_the_hole_e": [0.32, -0.13], "range_of_the_like_atoms'_initial-state_shifts_from_this_one_eV": [-0.06, 0.03], "correction_for_the_hole's_images_already_included_eV": 0.0}}, {"line": "Mo 3d5/2", "atom": "Mo9", "which_is": "surface Mo bonded to 10 Mo, and to 2 C of the species", "atoms_like_it_with_itself": 3, "bond_lengths_ang": {"Mo": "2.72 to 3.14", "species C": [2.17, 2.53]}, "height_over_the_clean_face's_outermost_heavy_atom_ang": 0.1, "binding_energy_eV": {"r²SCAN": 227.78, "RPBE": 227.77, "PBEsol": 227.77}, "shifts": [{"from": "the substrate's own line", "eV": {"r²SCAN": -0.11, "RPBE": -0.13, "PBEsol": -0.13}, "initial-state_part_in_r²SCAN_eV": -0.04, "final-state_part_in_r²SCAN_eV": -0.07}], "in_r²SCAN": {"bader_charge_without_and_with_the_hole_e": [0.3, -0.17], "range_of_the_like_atoms'_initial-state_shifts_from_this_one_eV": [-0.08, 0.0], "correction_for_the_hole's_images_already_included_eV": 0.0}}, {"line": "Mo 3d5/2", "atom": "Mo10", "which_is": "surface Mo bonded to 10 Mo, and to C of the species", "atoms_like_it_with_itself": 2, "bond_lengths_ang": {"Mo": "2.64 to 3.16", "species C": [2.4]}, "height_over_the_clean_face's_outermost_heavy_atom_ang": 0.0, "binding_energy_eV": {"r²SCAN": 227.71, "RPBE": 227.71, "PBEsol": 227.71}, "shifts": [{"from": "the substrate's own line", "eV": {"r²SCAN": -0.18, "RPBE": -0.19, "PBEsol": -0.18}, "initial-state_part_in_r²SCAN_eV": -0.1, "final-state_part_in_r²SCAN_eV": -0.08}], "in_r²SCAN": {"bader_charge_without_and_with_the_hole_e": [0.12, -0.33], "correction_for_the_hole's_images_already_included_eV": 0.0}}, {"line": "Mo 3d5/2", "atom": "Mo11", "which_is": "surface Mo bonded to 10 Mo, and to Ni of the species", "atoms_like_it_with_itself": 1, "bond_lengths_ang": {"Mo": "2.64 to 3.21", "species Ni": [2.81]}, "height_over_the_clean_face's_outermost_heavy_atom_ang": 0.0, "binding_energy_eV": {"r²SCAN": 227.7, "RPBE": 227.69, "PBEsol": 227.7}, "shifts": [{"from": "the substrate's own line", "eV": {"r²SCAN": -0.19, "RPBE": -0.21, "PBEsol": -0.2}, "initial-state_part_in_r²SCAN_eV": -0.08, "final-state_part_in_r²SCAN_eV": -0.11}], "in_r²SCAN": {"bader_charge_without_and_with_the_hole_e": [0.04, -0.41], "correction_for_the_hole's_images_already_included_eV": 0.0}}], "agreement_of_the_functionals": {"shifts_whose_sign_they_agree_on": 10, "shifts_whose_sign_they_disagree_on": 0, "other_shifts_within_0.1_eV_of_zero_in_one_or_more": 1, "their_mean_span": "0.24 eV, or 16% of the shifts' mean size"}, "clean_face's_top_atoms'_binding_energies_in_r²SCAN_eV": ["Mo bonded to 10 Mo, 0.0 Å deep: 227.71", "Mo bonded to 14 Mo, 2.1 Å deep: 228.03"], "structure": {"about": "In Å, with z along the outward normal. The atoms with lines are numbered, and the rest of the species and the slab's nearest atoms follow.", "cell_ang": [[10.891, 0.0, 0.0], [-3.63, 10.268, 0.0], [0.0, 0.0, 21.0]], "atoms": ["Ni1 0.00 0.00 0.00", "C2 -2.44 -2.08 0.11", "C3 0.01 3.05 0.18", "C4 -2.71 -3.50 0.39", "C5 -1.43 -4.16 0.39", "C6 -0.98 -1.82 0.41", "C7 -0.89 1.17 1.32", "Mo8 -1.85 1.36 -1.67", "Mo9 -2.73 -3.75 -1.77", "Mo10 -2.72 3.98 -1.83", "Mo11 1.81 -1.15 -1.80", "C -0.37 -3.18 0.39", "H -3.58 -3.87 0.90", "H -1.30 -5.18 0.74", "H 0.57 -3.36 0.91", "H -0.81 -1.27 1.35", "H -3.19 -1.34 0.44", "C -1.50 3.03 0.00", "C 0.35 1.79 0.90", "C -1.99 1.82 0.66", "H -2.07 3.96 0.23", "H 0.47 3.94 0.62", "H 1.25 1.75 1.49", "H -1.02 0.61 2.24", "H -3.01 1.75 1.02", "Mo 0.03 3.96 -1.84", "Mo 0.01 -3.81 -1.75", "Mo -0.95 -1.25 -1.79", "Mo -3.69 -1.16 -1.83", "Mo 1.00 1.49 -1.67", "Mo 2.69 0.13 -3.94", "Mo -3.60 2.66 -3.97", "Mo -1.83 5.26 -3.98", "Mo -4.52 1.38 -1.83", "Mo 0.89 -2.44 -3.97", "Mo -5.42 3.93 -1.86", "Mo 2.73 -3.71 -1.87", "Mo 4.52 -1.16 -1.84", "Mo -3.64 -5.03 -3.99", "Mo -1.82 -2.48 -4.01", "Mo -5.48 -3.73 -1.87", "Mo -2.72 0.08 -3.97", "Mo -0.89 2.68 -3.96", "Mo -0.01 0.14 -3.94", "Mo -4.55 5.23 -3.99", "Mo -4.50 -6.29 -1.88", "Mo -4.54 -2.46 -3.96", "Mo 3.62 -2.44 -3.98", "Mo 3.62 1.42 -1.82"]}, "run_times": ["the ground state of a slab in VASP, in PBEsol and then RPBE and then r²SCAN (85 atoms): 1,933 s on 16 vCPUs (AMD EPYC).", "a core hole of a slab in VASP, in PBEsol and then RPBE and then r²SCAN, 11 runs (85 atoms): 2,141 to 5,478 s each on 16 vCPUs (AMD EPYC, Intel Xeon)."]}